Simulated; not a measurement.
{"material": "amorphous SiO₂/largely crystalline HfO₂ with an oxide layer of 75% Zr and 25% Lu", "family": "dipole layers between amorphous silica and largely crystalline hafnia", "design": {"dopant": "Zr", "codopant": "Lu", "share": 25}, "added_cations_1e14_per_cm2": {"Lu": 1.81, "Zr": 5.44}, "method": "Learned potentials made this structure. NEP89 quenched the two films, and PET-MAD relaxed them, and then, with every mass set to 25 u, melted the middle of the stack at 5000 K, held it at 3200 K for 4.5 ps, cooled it to 1400 K in 9 ps and then to 100 K, and relaxed it. r²SCAN at 500 eV (PAW, Γ point, dipole correction) then relaxed it for up to 12 steps, towards 0.12 eV/Å. Atoms tagged 0 stayed where the potentials put them, and those tagged 2 moved as one body. The undoped stacks' and crystalline oxides' values were calculated beforehand in the DFT code, with the same PAW files. A threshold shift is the vacuum step of a blank, which is the same stack with a layer of HfO₂, less this stack's.", "check_against_measurements": "This method missed its check: for six elements, differences between mean shifts were 0.32 V off, where 0.25 was allowed and predicting no change gives 0.44. That supports a large change's direction, and not its size. The other quantities are unchecked. No measured shift was compared for Lu. No measured shift was compared for Zr.", "limits": "There is no silicon channel, gate metal or fixed charge, and the layer was put at the interface by hand. The potentials have no explicit long-range electrostatics. PET-MAD's energies favour large dipoles more than r²SCAN's do, so it probably exaggerates differences between layers. The slab's free faces can set its gap. The melt's height is fixed by an assumed volume for each oxide, which the added thickness mostly repeats.", "note": "This is one small glass. Its step scatters from glass to glass by 0.6 to 1.2 V, depending on the layer, so only the mean of many is a prediction. A state's shares are as the DFT code divides it among the atoms, and another division would give other shares.", "zero_of_the_shifts": "The blank only adds HfO₂ to HfO₂, which should shift nothing, yet its vacuum step lies 0.26 ± 0.05 V from that of the stack with no layer, for an unknown cause. So the zero of these shifts is unsure by about that much, and those from the blank were mostly more negative than the measured ones. This layer's mean shift is negative from the blank and positive from the stack with no layer, so the calculation doesn't show which way it moves a threshold.", "threshold_shift_of_all_cells_V": {"mean": -0.093, "standard_error": 0.061, "cells": 127, "mean_from_the_stack_with_no_layer": 0.165}, "r2SCAN": {"vacuum_step_hafnia_less_silica_eV": -2.655, "slab_gap_eV": 3.762, "highest_filled_state_shares": {"O": 0.92, "Si": 0.01, "Hf": 0.0, "Zr": 0.02, "Lu": 0.05}, "lowest_empty_state_shares": {"O": 0.4, "Si": 0.0, "Hf": 0.6, "Zr": 0.0, "Lu": 0.0}, "threshold_shift_V": 0.711, "largest_force_left_eV_per_angstrom": 0.095, "dopants": {"Lu": {"effective_coordination_number": 5.51, "oxygen_bond_angstrom": 2.203, "share_of_its_oxygens_on_Si": 0.17, "share_of_its_oxygens_on_Hf": 0.75}, "Zr": {"effective_coordination_number": 4.84, "oxygen_bond_angstrom": 2.06, "share_of_its_oxygens_on_Si": 0.48, "share_of_its_oxygens_on_Hf": 0.4}}, "Si_O_Si_bridges": 41, "oxygens_on_one_Si": 14, "O_O_bonds": 0}, "structure_from_the_learned_potentials": {"cell_angstrom": [10.5, 10.5, 29.0], "elements": "O O O O O Si Si O Si Si Si Si O O O O O O Si O O O Si O Si Si O Si Si O O O O O O Si O O O O Si O O O O Si Si Si O O O Si Si Si O O O O O O O Si O O O Si O O Si Si O O Hf Hf O Hf Hf O Hf O O O O O Hf O O O O Hf O O Hf Hf Hf Hf Hf O Hf O O Hf Hf O O O O O O O O Hf O O Hf O Hf O O O O O Hf O O Hf O O O O O Hf O O O O Hf O Hf O O O Hf O Zr O O Zr O O O O Zr Zr O Lu Zr O O O Zr O O Lu O O O", "tags": "11100010101011010011110001001100010111001110101101010011110111000111000021212112221112111112212111112221211122222222222121111112212221112112122211111111111111111111111", "positions_angstrom": [[7.647, 0.614, 9.977], [1.134, 5.722, 11.21], [0.986, 9.774, 11.784], [3.056, 2.138, 5.247], [9.836, 2.84, 7.54], [6.588, 8.017, 8.496], [0.139, 6.146, 12.424], [6.633, 6.939, 7.292], [2.767, 8.231, 9.294], [5.746, 5.693, 6.804], [6.146, 3.086, 11.345], [9.728, 3.36, 5.985], [9.506, 9.341, 10.202], [7.191, 9.206, 15.077], [7.892, 8.933, 8.342], [9.049, 0.45, 16.494], [4.562, 0.267, 6.414], [6.863, 2.815, 7.48], [5.195, 8.38, 11.125], [2.171, 1.66, 11.912], [3.681, 8.163, 10.618], [6.233, 7.565, 10.084], [1.737, 2.535, 6.08], [1.404, 1.349, 7.157], [3.181, 6.99, 6.66], [0.671, 4.878, 9.904], [0.522, 5.616, 8.489], [4.098, 9.515, 7.281], [0.237, 8.669, 10.917], [5.674, 9.37, 20.148], [2.936, 9.624, 8.432], [5.341, 8.984, 8.17], [10.031, 4.957, 6.11], [0.552, 1.376, 9.659], [1.696, 6.51, 6.258], [1.101, 2.29, 10.894], [1.239, 8.097, 9.771], [2.541, 8.68, 13.733], [3.284, 7.019, 8.294], [5.412, 4.876, 8.166], [3.711, 8.022, 16.792], [1.639, 3.581, 10.022], [7.697, 3.485, 11.351], [1.871, 3.975, 6.849], [5.404, 4.151, 12.278], [6.883, 3.196, 5.885], [9.207, 3.876, 11.528], [2.334, 4.236, 15.256], [3.531, 8.483, 6.158], [1.042, 3.335, 14.873], [0.426, 2.668, 5.125], [4.126, 8.876, 13.975], [5.512, 3.273, 8.28], [0.095, 1.511, 8.112], [9.618, 4.472, 10.087], [9.669, 8.363, 14.915], [0.899, 6.206, 13.83], [10.095, 7.589, 11.945], [6.562, 4.777, 5.755], [4.142, 6.691, 17.704], [5.617, 9.911, 10.999], [8.62, 10.115, 9.146], [9.449, 0.382, 8.014], [4.343, 6.039, 6.08], [8.344, 2.953, 5.277], [6.885, 0.323, 11.404], [5.54, 2.939, 9.846], [5.059, 8.196, 12.789], [0.892, 5.282, 6.95], [4.426, 1.811, 6.038], [4.299, 2.592, 7.461], [5.72, 2.302, 5.19], [7.426, 1.727, 23.445], [0.389, 2.828, 19.742], [2.174, 0.584, 23.865], [0.411, 8.108, 19.769], [3.926, 1.734, 23.445], [5.656, 1.596, 19.987], [9.164, 0.143, 18.493], [2.17, 5.837, 23.873], [0.423, 2.987, 21.866], [9.174, 8.277, 23.814], [1.986, 6.847, 19.425], [0.394, 1.523, 18.024], [5.712, 5.375, 18.55], [5.678, 0.583, 23.868], [2.194, 9.405, 20.116], [5.786, 6.784, 19.93], [3.37, 4.934, 14.235], [7.43, 2.757, 19.805], [0.367, 9.433, 18.257], [0.421, 5.512, 22.058], [3.921, 6.987, 23.442], [2.066, 0.237, 18.307], [9.174, 9.645, 22.336], [7.462, 2.125, 16.2], [7.539, 7.888, 19.645], [8.434, 1.759, 14.56], [9.034, 5.039, 17.97], [9.128, 3.281, 16.714], [9.171, 5.835, 23.875], [0.423, 1.73, 23.446], [5.675, 9.648, 22.34], [5.728, 4.13, 20.236], [5.673, 5.839, 23.872], [5.871, 0.671, 16.51], [4.055, 0.073, 14.154], [4.011, 4.183, 18.365], [7.426, 0.262, 22.047], [5.673, 3.026, 23.82], [9.174, 3.022, 23.828], [2.173, 9.651, 22.336], [2.17, 8.278, 23.808], [0.422, 8.238, 21.856], [7.424, 6.984, 23.445], [0.422, 0.265, 22.05], [9.173, 4.394, 22.353], [7.433, 2.985, 21.866], [5.67, 8.28, 23.814], [2.151, 0.71, 16.295], [3.924, 8.239, 21.856], [2.21, 4.12, 20.195], [2.28, 5.239, 18.329], [7.153, 3.977, 18.102], [7.449, 1.388, 18.273], [5.764, 0.15, 18.512], [2.121, 1.625, 19.835], [7.428, 8.234, 21.858], [3.922, 5.512, 22.059], [9.06, 4.128, 20.064], [3.927, 0.265, 22.052], [5.673, 4.4, 22.35], [2.175, 3.025, 23.82], [2.127, 8.064, 16.603], [9.235, 1.584, 19.987], [0.469, 4.344, 18.35], [0.422, 6.986, 23.442], [3.956, 1.285, 18.14], [3.914, 2.699, 19.776], [9.172, 0.579, 23.866], [9.151, 9.3, 20.217], [7.425, 5.511, 22.059], [2.17, 4.398, 22.349], [3.925, 2.987, 21.863], [0.654, 7.203, 15.474], [3.293, 3.176, 16.041], [7.309, 6.533, 17.866], [4.112, 1.387, 15.871], [9.365, 6.829, 19.374], [6.542, 5.88, 14.926], [9.41, 5.084, 12.606], [10.28, 2.684, 11.811], [8.656, 10.154, 14.302], [5.331, 4.574, 14.2], [5.802, 2.912, 15.259], [7.76, 7.367, 15.772], [1.908, 0.119, 13.223], [4.545, 8.19, 15.424], [7.905, 10.181, 12.457], [1.878, 5.407, 16.336], [0.09, 1.854, 15.843], [4.032, 9.249, 17.881], [6.148, 1.625, 12.022], [3.947, 8.014, 19.766], [9.653, 6.264, 16.516], [7.473, 9.306, 18.238], [0.294, 0.49, 14.316]]}, "structure_after_r2SCAN": {"cell_angstrom": [10.5, 10.5, 29.0], "elements": "O O O O O Si Si O Si Si Si Si O O O O O O Si O O O Si O Si Si O Si Si O O O O O O Si O O O O Si O O O O Si Si Si O O O Si Si Si O O O O O O O Si O O O Si O O Si Si O O Hf Hf O Hf Hf O Hf O O O O O Hf O O O O Hf O O Hf Hf Hf Hf Hf O Hf O O Hf Hf O O O O O O O O Hf O O Hf O Hf O O O O O Hf O O Hf O O O O O Hf O O O O Hf O Hf O O O Hf O Zr O O Zr O O O O Zr Zr O Lu Zr O O O Zr O O Lu O O O", "tags": "11100010101011010011110001001100010111001110101101010011110111000111000021212112221112111112212111112221211122222222222121111112212221112112122211111111111111111111111", "positions_angstrom": [[7.636, 0.61, 9.967], [1.163, 5.653, 11.161], [1.019, 9.619, 11.865], [3.056, 2.138, 5.247], [9.836, 2.84, 7.54], [6.588, 8.017, 8.496], [0.146, 6.07, 12.348], [6.633, 6.939, 7.292], [2.771, 8.231, 9.284], [5.746, 5.693, 6.804], [6.234, 3.054, 11.334], [9.728, 3.36, 5.985], [9.528, 9.383, 10.221], [7.525, 9.199, 14.998], [7.892, 8.933, 8.342], [9.292, 0.571, 16.315], [4.562, 0.267, 6.414], [6.863, 2.815, 7.48], [5.239, 8.303, 11.082], [2.325, 1.557, 11.768], [3.705, 8.199, 10.599], [6.247, 7.493, 10.048], [1.737, 2.535, 6.08], [1.404, 1.349, 7.157], [3.181, 6.99, 6.66], [0.714, 4.809, 9.856], [0.522, 5.616, 8.489], [4.098, 9.515, 7.281], [0.228, 8.619, 10.898], [6.002, 9.51, 19.954], [2.936, 9.624, 8.432], [5.341, 8.984, 8.17], [10.031, 4.957, 6.11], [0.57, 1.351, 9.65], [1.696, 6.51, 6.258], [1.218, 2.252, 10.83], [1.245, 8.076, 9.76], [2.645, 8.583, 13.829], [3.284, 7.019, 8.294], [5.412, 4.876, 8.166], [3.999, 8.13, 16.689], [1.73, 3.544, 9.948], [7.836, 3.206, 11.365], [1.871, 3.975, 6.849], [5.637, 4.213, 12.263], [6.883, 3.196, 5.885], [9.303, 3.743, 11.522], [2.625, 4.458, 14.914], [3.531, 8.483, 6.158], [1.377, 3.468, 14.656], [0.426, 2.668, 5.125], [4.266, 8.782, 13.89], [5.512, 3.273, 8.28], [0.095, 1.511, 8.112], [9.683, 4.332, 10.069], [10.014, 8.476, 14.677], [0.951, 6.149, 13.726], [10.042, 7.48, 11.837], [6.562, 4.777, 5.755], [4.441, 6.811, 17.587], [5.732, 9.813, 11.065], [8.62, 10.118, 9.143], [9.449, 0.382, 8.014], [4.343, 6.039, 6.08], [8.344, 2.953, 5.277], [6.918, 0.341, 11.418], [5.596, 2.96, 9.85], [5.118, 8.017, 12.72], [0.892, 5.282, 6.95], [4.426, 1.811, 6.038], [4.299, 2.592, 7.461], [5.72, 2.302, 5.19], [7.767, 1.856, 23.229], [0.732, 2.959, 19.51], [2.514, 0.713, 23.649], [0.775, 8.273, 19.551], [4.266, 1.863, 23.229], [5.986, 1.734, 19.799], [9.488, 0.278, 18.298], [2.511, 5.966, 23.657], [0.764, 3.116, 21.65], [9.514, 8.406, 23.598], [2.316, 6.975, 19.282], [0.725, 1.689, 17.758], [6.044, 5.508, 18.301], [6.019, 0.712, 23.652], [2.529, 9.555, 19.907], [6.131, 6.908, 19.707], [3.537, 5.332, 13.912], [7.753, 2.908, 19.592], [0.696, 9.612, 18.045], [0.762, 5.641, 21.842], [4.262, 7.116, 23.226], [2.394, 0.406, 18.032], [9.515, 9.774, 22.12], [7.787, 2.283, 16.055], [7.884, 8.018, 19.445], [8.888, 1.961, 14.453], [9.392, 5.203, 17.785], [9.453, 3.464, 16.538], [9.512, 5.964, 23.659], [0.763, 1.859, 23.23], [6.015, 9.777, 22.124], [6.039, 4.273, 20.001], [6.014, 5.968, 23.656], [6.219, 0.733, 16.291], [4.261, -0.03, 13.952], [4.331, 4.284, 18.072], [7.766, 0.391, 21.831], [6.013, 3.154, 23.604], [9.515, 3.151, 23.612], [2.513, 9.78, 22.12], [2.511, 8.407, 23.592], [0.763, 8.367, 21.64], [7.765, 7.113, 23.229], [0.763, 0.394, 21.834], [9.514, 4.523, 22.137], [7.773, 3.114, 21.65], [6.01, 8.409, 23.598], [2.598, 0.88, 16.061], [4.265, 8.368, 21.64], [2.576, 4.252, 19.976], [2.618, 5.392, 18.14], [7.474, 4.103, 17.884], [7.759, 1.531, 18.09], [6.088, 0.284, 18.32], [2.457, 1.77, 19.579], [7.769, 8.363, 21.642], [4.263, 5.64, 21.843], [9.385, 4.274, 19.859], [4.267, 0.394, 21.836], [6.014, 4.528, 22.134], [2.516, 3.154, 23.604], [2.409, 8.159, 16.579], [9.578, 1.739, 19.765], [0.81, 4.506, 18.172], [0.762, 7.115, 23.226], [4.324, 1.46, 17.894], [4.257, 2.837, 19.533], [9.513, 0.708, 23.65], [9.5, 9.449, 20.016], [7.766, 5.64, 21.843], [2.511, 4.527, 22.133], [4.266, 3.116, 21.647], [1.038, 7.389, 15.22], [3.836, 3.402, 15.357], [7.677, 6.674, 17.699], [4.525, 1.46, 15.558], [9.722, 6.988, 19.191], [6.65, 5.833, 15.091], [9.436, 4.992, 12.569], [10.471, 2.653, 11.834], [8.944, 10.236, 14.233], [5.42, 4.618, 14.178], [6.192, 2.892, 15.02], [8.091, 7.33, 15.565], [2.094, 0.076, 13.114], [4.813, 8.199, 15.316], [8.018, 10.361, 12.478], [2.254, 5.49, 16.143], [0.298, 2.083, 15.582], [4.376, 9.388, 17.703], [6.057, 1.594, 11.993], [4.282, 8.136, 19.577], [10.043, 6.436, 16.363], [7.804, 9.456, 18.078], [0.577, 0.56, 14.232]]}, "run_times": ["melt and quench of 2 cells with the learned potential PET-MAD, 64 runs (167 atoms): 2,313 to 8,141 s each on 4 vCPUs (AMD EPYC, Intel Xeon).", "r²SCAN relaxation, 128 runs (167 atoms): 123 to 738 s each on 16 vCPUs (AMD EPYC, Intel Xeon).", "HSE06 single point, 4 runs (167 atoms): 659 to 696 s each on 16 vCPUs (AMD EPYC)."]}